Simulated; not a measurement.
{"formula": "KBiCuBr6", "space_group": "C2", "property": "effective masses", "method": {"name": "r²SCAN+rVV10 without spin–orbit coupling or phonons, as the bare bands' conductivity masses, averaged over each edge's carriers at 300 K", "program": "The DFT code and BoltzTraP2 26.3.1"}, "notes": ["A carrier's mass is the harmonic mean over directions.", "The distance to the next band is the least at one k-point, among the states within 0.1 eV of the edge.", "Spin–orbit coupling on its heavy atoms can change the masses markedly.", "The moments are held in their order, which a real crystal may have lost at 300 K. Another order, even of nearly the same energy, can halve or double a heavy mass.", "The remaining notes are on the crystal's structure and ground state.", "r²SCAN binds monovalent Cu in halides too weakly against divalent Cu and the metal, by 0.3 to 0.5 eV for each Cu atom in our tests against measurement. So it makes the real CuCl, CuBr and CuI unstable, and halides with less Cu too stable.", "Without a U, the gap in r²SCAN+rVV10 of a compound with moments on an open d shell can be several times too narrow.", "r²SCAN+rVV10 can choose the wrong magnetic order, or give one to a crystal that really has none."], "caution": "Some of these results are doubtful; see the notes after them.", "values": {"electron_mass_mₑ": 11, "electron_masses_by_direction_mₑ": {"along b": 6.2, "at 7° from [101]": 14, "at 10° from [10−1]": 27}, "electron_density_of_states_mass_mₑ": 6.0, "effective_density_of_conduction_states_at_300_K_per_cm3": 3.7e+20, "distance_to_the_next_conduction_band_of_its_spin_eV": 2.59, "hole_mass_mₑ": 7.5, "hole_masses_by_direction_mₑ": {"along b": 6.6, "at 3° from [10−1]": 7.0, "along [101]": 9.8}, "hole_density_of_states_mass_mₑ": 9.4, "effective_density_of_valence_states_at_300_K_per_cm3": 7.2e+20, "distance_to_the_next_valence_band_of_its_spin_eV": 0.01}, "structure": {"cell": {"a": 7.369, "b": 11.785, "c": 6.932, "beta": 95.07}, "sites": [["K", "2a", 0, 0, 0], ["Bi", "2b", 0, 0.6636, 0.5], ["Cu", "2b", 0, 0.3184, 0.5], ["Br", "4c", 0.1245, 0.4629, 0.7278], ["Br", "4c", 0.1699, 0.1724, 0.6968], ["Br", "4c", 0.1938, 0.8052, 0.7616]], "relaxed_in": "r²SCAN+rVV10", "starting_structure": "a calculated one from the Alexandria database"}, "ground_state": {"method": "r²SCAN+rVV10", "program": "dft", "energy_above_hull_meV_per_atom": 55, "magnetic_order": "antiferromagnetic", "kind_of_order_is_decided_in_this_method": false}, "notes_on_the_results": {"notes": ["The gap of these bands, 0.93 eV, is well under HSE06's, 1.89, but HSE06 can overstate the gaps of such compounds, so either may be the nearer.", "The magnetic cell is twice as large as the crystal's primitive cell. That folds the bands, so the next band can be the same one, brought from another wavevector.", "The remaining notes are on the crystal's structure and ground state.", "The magnetic order is undecided, since the lowest states are too close to rank with confidence.", "The gap depends on the order: in r²SCAN+rVV10 and on the same k-points, another state, with a net moment of 1.0 μB per formula unit, has a gap that is 0.09 eV narrower."], "on_the_method": {"known_error": "We have no test on magnets or on bands as narrow as its electrons' and holes', whose masses depend strongly on the functional, and whose real carriers often hop as small polarons."}}, "run_times": {"this_property": ["r²SCAN+rVV10 single point with band energies, 7 runs (18 atoms, 64 k-points, spin-polarised): from 27 s (bands at 1 k-point) to 4.0 min (bands at 320 k-points) on 16 vCPUs (Intel Xeon), summing to 15 min.", "BoltzTraP2, band interpolation and Boltzmann transport (18 atoms, 16 bands, 466 irreducible k-points): 15 s on 4 vCPUs (AMD EPYC).", "Together these used 4.1 vCPU-hours."]}}